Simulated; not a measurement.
{"formula": "MgHgO2", "space_group": "R-3m", "property": "point defect", "of": {"defect": "N on O's site"}, "method": {"name": "r²SCAN supercell at one k-point, searched from several starting structures in PBEsol, corrected for its size, and set against HSE06's band edges", "program": "VASP 6.6.1, with our DFT code for the band edges and the permittivity, and pydefect 0.10.1 for the correction", "known_error": "Twenty-four acceptors' levels were 0.26 eV from measured ones on average, and mostly too deep; formation energies were 0.5 eV off for Schottky and Frenkel pairs, nearly all in halides, and a like calculation of neutral oxygen vacancies was 0.8 eV off."}, "notes": ["Charges from +1 to −1 were calculated, in a supercell of 64 atoms whose images lie 9.5 Å apart. There, at one mean-value k-point, away from Γ, VASP relaxed nine defect structures with PBEsol, and then, with r²SCAN, the best at each charge that the defect held. A relaxation stops, often at its first step in the second functional, once it is predicted to gain under 4 meV more in the first or 8 meV in the second, and that gain is counted. One that runs out of steps may have up to 50 meV left. The size correction (after Kumagai and Oba) uses a static permittivity of 7.3 to 9.9 by axis.", "Each charge's spin was chosen at a k-point that splits degenerate levels, and in PBEsol unless another came close there, so a higher one may be the true one. Only the nearest neighbours are listed, so longer bonds may be left out. HSE06 often makes so wide a gap too narrow, by a few tenths of an eV or, in the widest, by over 2 eV, so levels may lie further from one edge or both than is given, and one just inside the true gap may be missed. The edges' error also passes into the formation energies of charged states, and of those with a shallow or localised carrier.", "The remaining notes are on the crystal's structure and ground state.", "The gap in r²SCAN is typically 20 to 30% too narrow, by our tests.", "With spin–orbit coupling a gap in r²SCAN is usually too narrow, so it needn't be nearer the real one than the gap without."], "caution": "Some of these results are doubtful; see the notes after them.", "values": {"host_band_gap_eV": 3.21, "stable_charges": [1, 0, -1], "transition_levels": [{"charges": "+1/0", "above_valence_band_eV": 1.13, "below_conduction_band_eV": 2.08}, {"charges": "0/-1", "above_valence_band_eV": 2.4, "below_conduction_band_eV": 0.81}], "formation_energy_with_fermi_level_at_valence_band_top_eV": {"+1": 3.75, "0": 4.88, "-1": 7.28}, "formation_energy_with_fermi_level_in_mid_gap_eV": 4.88, "growth_for_these_energies": {"chemical_potentials_from_elements_at_0_K_eV": {"N": -1.03, "O": -0.81}, "in_equilibrium_with": ["elemental Hg", "N₂ gas at 1000 K and 1 bar", "solid MgO from the Materials Project"]}, "unpaired_electrons": {"+1": 2, "0": 1, "-1": 0}, "capture_of_a_carrier": {"charge_before": -1, "captures": "hole", "zero_phonon_line_eV": 2.4, "relaxation_energy_eV": 0.52, "mean_phonon_energy_meV": 52, "huang_rhys_factor": 10.0, "classical_barrier_to_nonradiative_capture_eV": 1.72, "emission_peak_if_radiative_eV": 1.88, "emission_width_at_300_K_eV": 0.44}}, "structure": {"cell": {"a": 3.199, "c": 18.042}, "sites": [["Mg", "3a", 0, 0, 0], ["Hg", "3b", 0, 0, 0.5], ["O", "6c", 0, 0, 0.3905]], "relaxed_in": "r²SCAN", "starting_structure": "a calculated one, made by putting other elements into a structure from the Materials Project or the Crystallography Open Database and relaxing it with the learned potential PET-OMat"}, "ground_state": {"method": "r²SCAN", "program": "our DFT code", "energy_above_hull_meV_per_atom": 0, "magnetic_order": "none"}, "notes_on_the_results": {"notes": ["Aligned by the mean electrostatic potential, HSE06's valence-band top lies 0.79 eV below r²SCAN's, and its conduction-band bottom 0.02 eV above r²SCAN's, whose gap is 2.40 eV with the supercell's settings. These values leave out spin–orbit coupling, which narrows the ground state's gap by 0.13 eV. Unless it is said below, a deep level stays put while those edges move, so its depth changes by that edge's shift.", "At a charge of −1, it has 1 Hg at 1.96 Å and 3 Mg at 2.12 Å, where O had 1 Hg at 1.98 Å and 3 Mg at 2.12 Å. At a charge of 0, with one unpaired electron and 79% of the atoms' spin on one N, it has 1 Hg at 1.98 Å and 3 Mg at 2.13 to 2.25 Å, where O had 1 Hg at 1.98 Å and 3 Mg at 2.12 Å. At a charge of +1, with two unpaired electrons and 75% of the atoms' spin on one N, it has 1 Hg at 2.00 Å and 3 Mg at 2.33 Å, where O had 1 Hg at 1.98 Å and 3 Mg at 2.12 Å.", "By these energies the crystal can't form from O₂ at 1000 K and 1 bar (−1.10 eV for O), so the growth that needs the least of that gas is taken, whether or not it is the best.", "At a charge of −1 the defect can capture a hole from the valence-band top, which frees 2.40 eV. The atoms then move, by 1.4 amu^½ Å in mass-weighted distance, and give 0.52 eV to phonons, so the emission peaks at 1.88 eV. Of that relaxation, 0.17 eV is the correction for the cell's size, mostly for the ions' polarisation beyond it. The motion and its forces are only those within the cell. By the forces that set off that motion, the phonons' mean energy is 52 meV, and so the Huang–Rhys factor is 10.0. That makes the band 0.39 eV wide at half its height in the cold, and 0.44 eV at 300 K. The two states' parabolas cross 1.7 eV up, which is the classical barrier to capture without light. Any error in HSE06's gap passes into these energies. Stiff modes rule the phonons' mean energy, so the Huang–Rhys factor is a lower bound. In our tests in GaN, this method's emission peaks were 0.15 to 0.9 eV too low."]}, "run_times": {"this_property": ["Our DFT code, r²SCAN single point (4 atoms, 196 k-points): 3 s on 4 vCPUs (AMD EPYC 9R45).", "Our DFT code, HSE06 single point with band energies (4 atoms, 196 k-points, bands at 3 k-points): 15 s on 16 vCPUs (Intel Xeon).", "Our DFT code, r²SCAN single point with band energies (4 atoms, 432 k-points, bands at 4 k-points): 4 s on 4 vCPUs (Intel Xeon 6975P-C).", "Our DFT code, r²SCAN DFPT Γ-point phonons, permittivity and Born charges with their ground state (4 atoms, 338 k-points, further k-points of its own for the field's response): 25 s on 4 vCPUs (Intel Xeon 6975P-C).", "pydefect, finite-size charge corrections, 10 runs: 2 to 3 s each on 4 vCPUs (AMD EPYC), summing to 24 s.", "Its runs, timed or not, include those on the perfect crystal, and any on an element, but not those behind its hull of competing phases."]}}